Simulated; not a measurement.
{"material": "bilayer MoZnTeO₆", "family": "bilayers of layered halides, oxides and other crystals", "design": {"layer": "MoZnTeO6"}, "joint": "bilayer MoZnTeO₆", "method": "Two layers in vacuum, at 0 K, with their atoms and lattice relaxed in r²SCAN+rVV10 (PAW, 500 eV, and 700 eV for the lattice). They are also pressed up to 1.2 Å closer and relaxed again, and the lower minimum is kept. Stiffnesses are those between the layers' centres of mass, with each plane of atoms free to move as a whole, and that for shear is the mean of two directions. The parted layers keep the joint's lattice. Where a crystal has two unlike gaps that alternate, only one is calculated. Band gaps are found on a k-mesh, where any spin–orbit shift is r²SCAN's, and any shift to HSE06 is interpolated from a mesh that may be coarser. Energies and forces have no spin–orbit coupling or dipole correction. No other stacking, magnetic order or charge-density wave is sought.", "check_against_measurements": {"summary": "The gap was compared with those of 43 bulk crystals (Crystallography Open Database), 36 of them with halogens outermost. On the 40 that gave a value it was 0.02 Å too wide on average, and 0.11 Å off in a change between two of them, against 1.0 Å for predicting none. Only three had gaps under 2 Å, which came out about 0.16 Å too narrow, and without them the error is 0.09 Å against 0.46. All but one had at most 8 atoms in a layer's cell, as only half of the list does. The comparison leaves out hydroxides, which are unchecked, and five layers with pnictogens outermost that had been compared earlier, one of which was 1.1 Å wider than its bulk crystal. The stiffnesses were compared with 13 crystals' each, nearly all from a bulk crystal's elastic constants or vibrations, which needn't be a bilayer's. A change in the shear stiffness was off by a factor of 2.3, against 2.7 for predicting none, and one in the normal stiffness by a factor of 2.6, which is no better than predicting none. Without that same pnictogen the factors are 1.5 and 1.9. The work of separation is unchecked.", "properties": {"gap between the layers": {"bar": "met", "least_change_taken_as_resolved": "0.35 Å"}}, "failed": {"normal stiffness": "an error in a change of 0.96 in the logarithm, against a bar of 0.25 and 0.88 for predicting no change"}}, "start": "The layers began as they lie in a measured crystal, of space group 18 (the Crystallography Open Database's entry 7238955; Zhao et al., RSC Advances, 2013). Their gap began at 1.27 Å. Once relaxed, they were pressed 0.9 Å closer and relaxed again, which led to the same energy, within 0.002 J/m².", "spins": "The calculation has no spin polarisation, since parallel spins didn't lower the energy of one layer, as it began, by over 5 meV a cell.", "k_mesh": [11, 10], "values": {"normal_stiffness_GPa_per_nm": 111.9, "breathing_mode_per_cm": 35.6, "breathing_mode_share_of_rigid_motion": 0.98, "shear_stiffness_GPa_per_nm": 44.8, "shear_modes_per_cm": [20.4, 23.5], "gap_between_outermost_nuclei_angstrom": 1.275, "nearest_atoms": "O–O", "nearest_distance_angstrom": 2.83, "work_of_separation_J_per_m2": 0.526, "rigid_pull_angstrom_and_J_per_m2": [[-0.359, 0.1424], [-0.179, 0.0279], [0.001, 0.0], [0.181, 0.0181], [0.361, 0.0588], [0.541, 0.109], [0.721, 0.1613], [0.901, 0.2114], [1.081, 0.2572]], "one_layer_as_it_lies_in_the_joint": {"method": "HSE06 plus r²SCAN's spin–orbit shift", "band_gap_eV": 4.24}, "bilayer": {"method": "HSE06 plus r²SCAN's spin–orbit shift", "band_gap_eV": 4.13}}, "structure_before_relaxing": {"lattice_angstrom": [[5.044, 0.0, 0.0], [0.0, 5.264, 0.0], [0.0, 0.0, 32.4]], "symbols": ["Zn", "O", "O", "O", "O", "O", "O", "Zn", "Te", "Te", "Mo", "O", "O", "O", "O", "Mo", "O", "O", "Zn", "O", "O", "O", "O", "O", "O", "Zn", "Te", "Te", "Mo", "O", "O", "O", "O", "Mo", "O", "O"], "positions_angstrom": [[0.0, 0.0, 11.951], [1.121, 3.549, 12.713], [3.643, 4.347, 10.768], [1.207, 0.943, 13.626], [3.837, 4.321, 13.626], [3.923, 1.715, 12.713], [1.401, 0.917, 10.768], [2.522, 2.632, 11.53], [0.0, 2.632, 13.924], [2.522, 0.0, 9.557], [2.522, 0.0, 14.506], [1.315, 3.575, 9.855], [3.729, 1.689, 9.855], [1.752, 4.136, 15.567], [3.292, 1.128, 15.567], [0.0, 2.632, 8.975], [0.77, 1.504, 7.914], [4.274, 3.76, 7.914], [0.0, 0.0, 20.87], [1.121, 3.549, 21.632], [3.643, 4.347, 19.687], [1.207, 0.943, 22.545], [3.837, 4.321, 22.545], [3.923, 1.715, 21.632], [1.401, 0.917, 19.687], [2.522, 2.632, 20.449], [0.0, 2.632, 22.843], [2.522, 0.0, 18.476], [2.522, 0.0, 23.425], [1.315, 3.575, 18.774], [3.729, 1.689, 18.774], [1.752, 4.136, 24.486], [3.292, 1.128, 24.486], [0.0, 2.632, 17.894], [0.77, 1.504, 16.833], [4.274, 3.76, 16.833]], "layer": [0, 0, 0, 0, 0, 0, 0, 0, 0, 0, 0, 0, 0, 0, 0, 0, 0, 0, 1, 1, 1, 1, 1, 1, 1, 1, 1, 1, 1, 1, 1, 1, 1, 1, 1, 1]}, "structure": {"lattice_angstrom": [[5.0027, 0.0, 0.0], [0.0, 5.253, 0.0], [0.0, 0.0, 32.4]], "symbols": ["Zn", "O", "O", "O", "O", "O", "O", "Zn", "Te", "Te", "Mo", "O", "O", "O", "O", "Mo", "O", "O", "Zn", "O", "O", "O", "O", "O", "O", "Zn", "Te", "Te", "Mo", "O", "O", "O", "O", "Mo", "O", "O"], "positions_angstrom": [[0.0, 0.0, 12.003], [1.121, 3.54, 12.73], [3.624, 4.341, 10.844], [1.183, 0.929, 13.613], [3.82, 4.324, 13.613], [3.881, 1.713, 12.73], [1.378, 0.912, 10.844], [2.501, 2.626, 11.569], [0.0, 2.626, 13.97], [2.501, 0.0, 9.607], [2.501, 0.0, 14.532], [1.332, 3.558, 9.951], [3.67, 1.695, 9.951], [1.735, 4.124, 15.562], [3.268, 1.129, 15.562], [0.0, 2.626, 9.041], [0.764, 1.497, 8.018], [4.239, 3.756, 8.018], [0.0, 0.0, 20.83], [1.123, 3.539, 21.555], [3.623, 4.339, 19.669], [1.169, 0.932, 22.448], [3.834, 4.321, 22.448], [3.88, 1.714, 21.555], [1.38, 0.914, 19.669], [2.501, 2.626, 20.396], [0.0, 2.626, 22.792], [2.501, 0.0, 18.429], [2.501, 0.0, 23.358], [1.319, 3.556, 18.786], [3.684, 1.697, 18.786], [1.738, 4.124, 24.381], [3.265, 1.129, 24.381], [0.0, 2.626, 17.867], [0.767, 1.497, 16.837], [4.236, 3.756, 16.837]], "layer": [0, 0, 0, 0, 0, 0, 0, 0, 0, 0, 0, 0, 0, 0, 0, 0, 0, 0, 1, 1, 1, 1, 1, 1, 1, 1, 1, 1, 1, 1, 1, 1, 1, 1, 1, 1]}, "run_times": ["r²SCAN+rVV10 single points, 2 runs (18 atoms): 20 to 115 s each on 16 vCPUs (Intel Xeon).", "r²SCAN+rVV10 relaxation of the lattice in the DFT code, 2 runs (36 atoms): 449 to 1,242 s each on 16 vCPUs (AMD EPYC).", "r²SCAN+rVV10 relaxation, 3 runs (18 to 36 atoms): 130 to 691 s each on 16 vCPUs (AMD EPYC, Intel Xeon).", "r²SCAN+rVV10 single points, 34 runs (36 atoms): 126 to 1,332 s each on 16 vCPUs (AMD EPYC, Intel Xeon).", "r²SCAN+rVV10 band edges, 4 runs (18 to 36 atoms): 29 to 100 s each on 16 vCPUs (AMD EPYC, Intel Xeon).", "r²SCAN spin–orbit band edges, 2 runs (18 to 36 atoms): 102 to 389 s each on 60 vCPUs (AMD EPYC).", "HSE06 band edges, 2 runs (18 to 36 atoms): 247 to 2,757 s each on 16 vCPUs (AMD EPYC, Intel Xeon)."]}